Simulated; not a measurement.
{"series": "Oxygen vacancies in amorphous In–Si oxide (In:Si = 14:1)", "what_changes": "the site, named by the metals about the O that was taken out", "about": "These values are gathered from the members' own records, and the series may have further members that aren't given here. A pair of members is compared in the methods that have both. The methods disagree on it if two put it in opposite orders, each by more than any stated margin, and it's otherwise too close to tell if one is within that margin. Signs are counted likewise. A percentage is null where the mean size is within the margin. Agreement between methods doesn't show that they're right.", "quantities": [{"quantity": "the level (+2/0) from the conduction edge, in eV", "methods_and_checks": ["Plane-wave PAW DFT, in periodic amorphous cells of 52 to 72 metal atoms that a learned potential quenched and r²SCAN relaxed. r²SCAN found the structures, and the hybrids are single points there. DD-PBE0 has 1/ε∞ of exact exchange, and HISS is a double range-separated hybrid. \"HSE06, relaxed\" is no single point, but has each structure converged again in HSE06. At each charge DFT relaxed starting structures about the site, and for a full shell that stayed there a learned potential proposed more. The lowest form at the site was taken, which needn't be the lowest in the cell. Where hops were searched, it then settled, step by step, into any lower minimum that it reaches with its electrons kept, either over less than 0.2 eV or, if that minimum is no hop away, by a way no higher than its lowest hop. Values are for the settled form unless they say otherwise. A vacancy lies at that O site of the perfect film which is left over when all O are matched to those by the least movement, so it can move while trapped electrons stay on some of the same metals. An ionised one often settles at another site, and its main level then includes that move. Annealing, which wasn't done, would let an ionised one find lower sites and the glass close up further about it, and so raise its levels. Where no other start held two electrons, some moved metals or an O by 1 to 3 Å to make room for them, and how fast such a form arises is unknown. A formation energy has the Fermi level at the conduction edge, counts O from ½O₂ and H from ½H₂ at rest, and has Kumagai and Oba's correction for a charge's images. A level (q/q′) is the Fermi level at which those charges tie. Levels are counted from the same method's conduction edge in the perfect cell, with its atoms at rest, so a negative one is in the gap and a positive one in the band. A site that has no such form, as one that traps nothing, has no value. A random sample of defects was repeated, across some tens of amorphous oxides of In or Sn with various other cations. From each method's conduction edge, 136 levels lay on average 0.53 eV higher in r²SCAN than in the RPA with G₀W₀'s edge, and 0.38 higher in HSE06 (20 and 14% of G₀W₀'s gap). DD-PBE0's and HISS's differed from the RPA's by 2 and 4% of it (root mean squares), though their gaps are 19 and 23% wider. None of those was a one-electron level, or that of a hydroxyl's own search. Shallow forms may ionise in a larger cell. Nothing that this method gives for defects in this film has been checked against measurements. Against six measured amorphous oxides with Sn or Mg, HSE06's gaps were on average 31% too narrow, and HISS's and DD-PBE0's 12 and 15% off (root mean squares). What follows is of the same method in oxides of In, Ga and Zn alone. We found no measured thermodynamic level or formation energy of this defect in an amorphous film, so those and their trends with composition are unchecked. In crystalline ZnO, each method makes the vacancy deep, with no stable +1 charge, as is observed. Its filled level's depth there was 32% (1.0 eV) less than its absorption peak's energy in HSE06, which misses our bar of 0.8 eV, and 9 to 11% less in DD-PBE0 and HISS. With no bar set, 53 neutral vacancies' filled levels in amorphous InGaZnO₄ were compared with the mean optical depths of states in two sorts of transistor, which were put down to vacancies only by comparison with DFT. On average HSE06's were 17 and 31% too shallow, DD-PBE0's 36 and 13% too deep, and HISS's within 15%. HSE06's gap of amorphous InGaZnO₄ is 21% under measured ones, and DD-PBE0's and HISS's are 8 to 9% over."], "members": [{"member": "cell 1, site 102 (In4)", "note": "Its defect led to a lower form of the cell. Its trapped form is shallow in r²SCAN.", "r²SCAN": 0.71, "HSE06": 0.58, "DD-PBE0": 0.3, "HSE06, relaxed": 0.54}, {"member": "cell 1, site 115 (In4)", "note": "Its defect led to a lower form of the cell.", "r²SCAN": 1.44, "HSE06": 1.3, "DD-PBE0": 1.0, "HISS": 1.04, "HSE06, relaxed": 1.26}, {"member": "cell 1, site 150 (In4)", "note": "Its trapped form is shallow in r²SCAN.", "r²SCAN": 0.75, "HSE06": 0.64, "DD-PBE0": 0.37, "HISS": 0.43, "HSE06, relaxed": 0.6}, {"member": "cell 1, site 74 (In4)", "note": "Its defect led to a lower form of the cell.", "r²SCAN": 1.15, "HSE06": 0.99, "DD-PBE0": 0.68, "HISS": 0.66, "HSE06, relaxed": 0.95}, {"member": "cell 2, site 110 (In2Si)", "r²SCAN": 1.87, "HSE06": 1.82, "DD-PBE0": 1.52, "HISS": 1.64, "HSE06, relaxed": 1.81}, {"member": "cell 2, site 125 (In4)", "note": "It traps nothing in r²SCAN."}, {"member": "cell 2, site 145 (In4)", "r²SCAN": 0.56, "HSE06": 0.43, "DD-PBE0": 0.12, "HSE06, relaxed": 0.39}, {"member": "cell 2, site 62 (In4)", "r²SCAN": 0.75, "HSE06": 0.49, "DD-PBE0": 0.19, "HISS": 0.12, "HSE06, relaxed": 0.46}, {"member": "cell 3, site 74 (In4)", "note": "It traps nothing in r²SCAN."}, {"member": "cell 3, site 77 (In3)", "r²SCAN": 0.6, "HSE06": 0.34, "DD-PBE0": 0.03, "HISS": -0.1, "HSE06, relaxed": 0.29}, {"member": "cell 3, site 81 (In4)", "r²SCAN": 0.66, "HSE06": 0.49, "DD-PBE0": 0.19, "HISS": 0.15, "HSE06, relaxed": 0.46}, {"member": "cell 3, site 89 (In2Si)", "note": "Its defect led to a lower form of the cell.", "r²SCAN": 1.29, "HSE06": 1.19, "DD-PBE0": 0.88, "HISS": 0.9, "HSE06, relaxed": 1.13}, {"member": "cell 4, site 119 (In4)", "note": "Its trapped form is shallow in r²SCAN.", "r²SCAN": 0.39, "HSE06": 0.26, "DD-PBE0": -0.04, "HISS": -0.05, "HSE06, relaxed": 0.23}, {"member": "cell 4, site 142 (In4)", "note": "It traps nothing in r²SCAN."}, {"member": "cell 4, site 147 (In2Si)", "r²SCAN": 1.29, "HSE06": 1.13, "DD-PBE0": 0.82, "HISS": 0.82, "HSE06, relaxed": 1.1}, {"member": "cell 4, site 97 (In4)", "note": "It traps nothing in r²SCAN."}, {"member": "cell 5, site 119 (In3)", "note": "Its trapped form is shallow in r²SCAN.", "r²SCAN": 1.2, "HSE06": 1.1, "DD-PBE0": 0.8, "HISS": 0.89, "HSE06, relaxed": 1.05}, {"member": "cell 5, site 131 (In4)", "note": "Its trapped form is shallow in r²SCAN.", "HSE06": 0.36, "DD-PBE0": 0.06, "HISS": 0.24}, {"member": "cell 5, site 80 (In4)", "note": "Its trapped form is shallow in r²SCAN.", "r²SCAN": 0.8, "HSE06": 0.68, "DD-PBE0": 0.38, "HISS": 0.42, "HSE06, relaxed": 0.64}, {"member": "cell 5, site 89 (In3)", "r²SCAN": 0.78, "HSE06": 0.65, "DD-PBE0": 0.34, "HISS": 0.34, "HSE06, relaxed": 0.61}, {"member": "cell 6, site 100 (In3)", "note": "Its defect led to a lower form of the cell.", "r²SCAN": 0.6, "HSE06": 0.36, "DD-PBE0": 0.06, "HISS": -0.04, "HSE06, relaxed": 0.29}, {"member": "cell 6, site 119 (In4)", "note": "It traps nothing in r²SCAN."}, {"member": "cell 6, site 94 (In4)", "note": "Its trapped form is shallow in r²SCAN.", "r²SCAN": 1.17, "HSE06": 1.05, "DD-PBE0": 0.75, "HISS": 0.84, "HSE06, relaxed": 1.02}, {"member": "cell 6, site 99 (In3)", "note": "Its defect led to a lower form of the cell.", "r²SCAN": -0.14, "HSE06": -0.28, "DD-PBE0": -0.59, "HISS": -0.6, "HSE06, relaxed": -0.31}]}, {"quantity": "the level (+2/0) from the conduction edge once each charge has made the most downhill of its lowest few hops, if any, in eV", "methods_and_checks": ["Plane-wave PAW DFT, in periodic amorphous cells of 52 to 72 metal atoms that a learned potential quenched and r²SCAN relaxed. r²SCAN found the structures, and the hybrids are single points there. DD-PBE0 has 1/ε∞ of exact exchange, and HISS is a double range-separated hybrid. \"HSE06, relaxed\" is no single point, but has each structure converged again in HSE06. At each charge DFT relaxed starting structures about the site, and for a full shell that stayed there a learned potential proposed more. The lowest form at the site was taken, which needn't be the lowest in the cell. Where hops were searched, it then settled, step by step, into any lower minimum that it reaches with its electrons kept, either over less than 0.2 eV or, if that minimum is no hop away, by a way no higher than its lowest hop. Values are for the settled form unless they say otherwise. A vacancy lies at that O site of the perfect film which is left over when all O are matched to those by the least movement, so it can move while trapped electrons stay on some of the same metals. An ionised one often settles at another site, and its main level then includes that move. Annealing, which wasn't done, would let an ionised one find lower sites and the glass close up further about it, and so raise its levels. Where no other start held two electrons, some moved metals or an O by 1 to 3 Å to make room for them, and how fast such a form arises is unknown. A formation energy has the Fermi level at the conduction edge, counts O from ½O₂ and H from ½H₂ at rest, and has Kumagai and Oba's correction for a charge's images. A level (q/q′) is the Fermi level at which those charges tie. Levels are counted from the same method's conduction edge in the perfect cell, with its atoms at rest, so a negative one is in the gap and a positive one in the band. A site that has no such form, as one that traps nothing, has no value. A random sample of defects was repeated, across some tens of amorphous oxides of In or Sn with various other cations. From each method's conduction edge, 136 levels lay on average 0.53 eV higher in r²SCAN than in the RPA with G₀W₀'s edge, and 0.38 higher in HSE06 (20 and 14% of G₀W₀'s gap). DD-PBE0's and HISS's differed from the RPA's by 2 and 4% of it (root mean squares), though their gaps are 19 and 23% wider. None of those was a one-electron level, or that of a hydroxyl's own search. Shallow forms may ionise in a larger cell. Nothing that this method gives for defects in this film has been checked against measurements. Against six measured amorphous oxides with Sn or Mg, HSE06's gaps were on average 31% too narrow, and HISS's and DD-PBE0's 12 and 15% off (root mean squares). What follows is of the same method in oxides of In, Ga and Zn alone. We found no measured thermodynamic level or formation energy of this defect in an amorphous film, so those and their trends with composition are unchecked. In crystalline ZnO, each method makes the vacancy deep, with no stable +1 charge, as is observed. Its filled level's depth there was 32% (1.0 eV) less than its absorption peak's energy in HSE06, which misses our bar of 0.8 eV, and 9 to 11% less in DD-PBE0 and HISS. With no bar set, 53 neutral vacancies' filled levels in amorphous InGaZnO₄ were compared with the mean optical depths of states in two sorts of transistor, which were put down to vacancies only by comparison with DFT. On average HSE06's were 17 and 31% too shallow, DD-PBE0's 36 and 13% too deep, and HISS's within 15%. HSE06's gap of amorphous InGaZnO₄ is 21% under measured ones, and DD-PBE0's and HISS's are 8 to 9% over."], "members": [{"member": "cell 1, site 102 (In4)", "note": "Its defect led to a lower form of the cell. Its trapped form is shallow in r²SCAN.", "r²SCAN": 0.71, "HSE06": 0.58, "DD-PBE0": 0.3, "HSE06, relaxed": 0.54}, {"member": "cell 1, site 115 (In4)", "note": "Its defect led to a lower form of the cell.", "r²SCAN": 1.44, "HSE06": 1.3, "DD-PBE0": 1.0, "HISS": 1.04, "HSE06, relaxed": 1.26}, {"member": "cell 1, site 150 (In4)", "note": "Its trapped form is shallow in r²SCAN.", "r²SCAN": 0.75, "HSE06": 0.64, "DD-PBE0": 0.37, "HISS": 0.43, "HSE06, relaxed": 0.6}, {"member": "cell 1, site 74 (In4)", "note": "Its defect led to a lower form of the cell.", "r²SCAN": 1.15, "HSE06": 0.99, "DD-PBE0": 0.68, "HISS": 0.66, "HSE06, relaxed": 0.95}, {"member": "cell 2, site 110 (In2Si)", "r²SCAN": 0.83, "HSE06": 0.79, "DD-PBE0": 0.48, "HISS": 0.56, "HSE06, relaxed": 0.76}, {"member": "cell 2, site 145 (In4)", "HSE06": 0.58, "DD-PBE0": 0.27, "HISS": 0.25, "HSE06, relaxed": 0.55}, {"member": "cell 2, site 62 (In4)", "r²SCAN": 0.75, "HSE06": 0.49, "DD-PBE0": 0.19, "HISS": 0.12, "HSE06, relaxed": 0.46}, {"member": "cell 3, site 77 (In3)", "r²SCAN": 1.04, "HSE06": 0.96, "DD-PBE0": 0.65, "HISS": 0.72, "HSE06, relaxed": 0.9}, {"member": "cell 3, site 81 (In4)", "r²SCAN": 0.39, "HSE06": 0.23, "DD-PBE0": -0.08, "HISS": -0.1, "HSE06, relaxed": 0.18}, {"member": "cell 3, site 89 (In2Si)", "note": "Its defect led to a lower form of the cell.", "r²SCAN": 1.23, "HSE06": 1.08, "DD-PBE0": 0.8, "HISS": 0.83, "HSE06, relaxed": 1.01}, {"member": "cell 4, site 119 (In4)", "note": "Its trapped form is shallow in r²SCAN.", "r²SCAN": 0.68, "HSE06": 0.58, "DD-PBE0": 0.28, "HSE06, relaxed": 0.54}, {"member": "cell 4, site 147 (In2Si)", "r²SCAN": 0.52, "HSE06": 0.33, "DD-PBE0": 0.02, "HISS": -0.05, "HSE06, relaxed": 0.3}, {"member": "cell 5, site 119 (In3)", "note": "Its trapped form is shallow in r²SCAN.", "r²SCAN": 1.2, "HSE06": 1.1, "DD-PBE0": 0.8, "HISS": 0.89, "HSE06, relaxed": 1.05}, {"member": "cell 5, site 131 (In4)", "note": "Its trapped form is shallow in r²SCAN.", "r²SCAN": 0.69, "HSE06": 0.62, "HISS": 0.42, "HSE06, relaxed": 0.58}, {"member": "cell 5, site 80 (In4)", "note": "Its trapped form is shallow in r²SCAN.", "r²SCAN": 1.0, "HSE06": 0.84, "DD-PBE0": 0.53, "HISS": 0.55, "HSE06, relaxed": 0.8}, {"member": "cell 5, site 89 (In3)", "r²SCAN": 0.78, "HSE06": 0.65, "DD-PBE0": 0.34, "HISS": 0.34, "HSE06, relaxed": 0.61}, {"member": "cell 6, site 100 (In3)", "note": "Its defect led to a lower form of the cell.", "r²SCAN": 0.78, "HSE06": 0.55, "DD-PBE0": 0.24}, {"member": "cell 6, site 94 (In4)", "note": "Its trapped form is shallow in r²SCAN.", "r²SCAN": 1.17, "HSE06": 1.05, "DD-PBE0": 0.75, "HISS": 0.84, "HSE06, relaxed": 1.02}, {"member": "cell 6, site 99 (In3)", "note": "Its defect led to a lower form of the cell.", "r²SCAN": 0.52, "HSE06": 0.37, "DD-PBE0": 0.07, "HISS": 0.07, "HSE06, relaxed": 0.35}]}, {"quantity": "the level (+2/0) from the conduction edge with both charges at the chosen site, before any settling elsewhere, in eV"}, {"quantity": "the formation energy at charge +2, in eV", "methods_and_checks": ["Plane-wave PAW DFT, in periodic amorphous cells of 52 to 72 metal atoms that a learned potential quenched and r²SCAN relaxed. r²SCAN found the structures, and the hybrids are single points there. DD-PBE0 has 1/ε∞ of exact exchange, and HISS is a double range-separated hybrid. \"HSE06, relaxed\" is no single point, but has each structure converged again in HSE06. At each charge DFT relaxed starting structures about the site, and for a full shell that stayed there a learned potential proposed more. The lowest form at the site was taken, which needn't be the lowest in the cell. Where hops were searched, it then settled, step by step, into any lower minimum that it reaches with its electrons kept, either over less than 0.2 eV or, if that minimum is no hop away, by a way no higher than its lowest hop. Values are for the settled form unless they say otherwise. A vacancy lies at that O site of the perfect film which is left over when all O are matched to those by the least movement, so it can move while trapped electrons stay on some of the same metals. An ionised one often settles at another site, and its main level then includes that move. Annealing, which wasn't done, would let an ionised one find lower sites and the glass close up further about it, and so raise its levels. Where no other start held two electrons, some moved metals or an O by 1 to 3 Å to make room for them, and how fast such a form arises is unknown. A formation energy has the Fermi level at the conduction edge, counts O from ½O₂ and H from ½H₂ at rest, and has Kumagai and Oba's correction for a charge's images. A level (q/q′) is the Fermi level at which those charges tie. Levels are counted from the same method's conduction edge in the perfect cell, with its atoms at rest, so a negative one is in the gap and a positive one in the band. A site that has no such form, as one that traps nothing, has no value. A random sample of defects was repeated, across some tens of amorphous oxides of In or Sn with various other cations. From each method's conduction edge, 136 levels lay on average 0.53 eV higher in r²SCAN than in the RPA with G₀W₀'s edge, and 0.38 higher in HSE06 (20 and 14% of G₀W₀'s gap). DD-PBE0's and HISS's differed from the RPA's by 2 and 4% of it (root mean squares), though their gaps are 19 and 23% wider. None of those was a one-electron level, or that of a hydroxyl's own search. Shallow forms may ionise in a larger cell. Nothing that this method gives for defects in this film has been checked against measurements. Against six measured amorphous oxides with Sn or Mg, HSE06's gaps were on average 31% too narrow, and HISS's and DD-PBE0's 12 and 15% off (root mean squares). What follows is of the same method in oxides of In, Ga and Zn alone. We found no measured thermodynamic level or formation energy of this defect in an amorphous film, so those and their trends with composition are unchecked. In crystalline ZnO, each method makes the vacancy deep, with no stable +1 charge, as is observed. Its filled level's depth there was 32% (1.0 eV) less than its absorption peak's energy in HSE06, which misses our bar of 0.8 eV, and 9 to 11% less in DD-PBE0 and HISS. With no bar set, 53 neutral vacancies' filled levels in amorphous InGaZnO₄ were compared with the mean optical depths of states in two sorts of transistor, which were put down to vacancies only by comparison with DFT. On average HSE06's were 17 and 31% too shallow, DD-PBE0's 36 and 13% too deep, and HISS's within 15%. HSE06's gap of amorphous InGaZnO₄ is 21% under measured ones, and DD-PBE0's and HISS's are 8 to 9% over."], "members": [{"member": "cell 1, site 102 (In4)", "note": "Its defect led to a lower form of the cell.", "r²SCAN": 1.8, "HSE06": 1.9, "DD-PBE0": 2.55, "HISS": 3.13, "HSE06, relaxed": 1.92}, {"member": "cell 1, site 115 (In4)", "note": "Its defect led to a lower form of the cell.", "r²SCAN": 0.92, "HSE06": 1.02, "DD-PBE0": 1.66, "HISS": 2.12, "HSE06, relaxed": 1.08}, {"member": "cell 1, site 150 (In4)", "note": "Its own metals are In3.", "r²SCAN": 1.74, "HSE06": 1.85, "DD-PBE0": 2.49, "HISS": 3.02, "HSE06, relaxed": 1.87}, {"member": "cell 1, site 74 (In4)", "note": "Its defect led to a lower form of the cell.", "r²SCAN": 0.92, "HSE06": 1.02, "DD-PBE0": 1.66, "HISS": 2.12, "HSE06, relaxed": 1.09}, {"member": "cell 2, site 110 (In2Si)", "note": "Its own metals are In4.", "r²SCAN": 1.1, "HSE06": 1.0, "DD-PBE0": 1.64, "HISS": 1.87, "HSE06, relaxed": 1.04}, {"member": "cell 2, site 125 (In4)", "r²SCAN": 1.34, "HSE06": 1.39, "DD-PBE0": 2.04, "HISS": 2.48, "HSE06, relaxed": 1.45}, {"member": "cell 2, site 145 (In4)", "r²SCAN": 2.73, "HSE06": 2.63, "DD-PBE0": 3.26, "HISS": 3.52, "HSE06, relaxed": 2.71}, {"member": "cell 2, site 62 (In4)", "r²SCAN": 2.41, "HSE06": 2.55, "DD-PBE0": 3.19, "HISS": 3.72, "HSE06, relaxed": 2.59}, {"member": "cell 3, site 74 (In4)", "r²SCAN": 1.32, "HSE06": 1.18, "DD-PBE0": 1.82, "HISS": 2.1, "HSE06, relaxed": 1.22}, {"member": "cell 3, site 77 (In3)", "note": "Its own metals are In4.", "r²SCAN": 1.86, "HSE06": 2.13, "DD-PBE0": 2.78, "HISS": 3.48, "HSE06, relaxed": 2.19}, {"member": "cell 3, site 81 (In4)", "r²SCAN": 2.61, "HSE06": 2.72, "DD-PBE0": 3.36, "HISS": 3.97, "HSE06, relaxed": 2.78}, {"member": "cell 3, site 89 (In2Si)", "note": "Its own metals are In4. Its defect led to a lower form of the cell.", "r²SCAN": 2.12, "HSE06": 2.2, "DD-PBE0": 2.84, "HISS": 3.32, "HSE06, relaxed": 2.31}, {"member": "cell 4, site 119 (In4)", "r²SCAN": 2.71, "HSE06": 2.8, "DD-PBE0": 3.44, "HISS": 4.0, "HSE06, relaxed": 2.84}, {"member": "cell 4, site 142 (In4)", "r²SCAN": 2.56, "HSE06": 2.54, "DD-PBE0": 3.19, "HISS": 3.59, "HSE06, relaxed": 2.59}, {"member": "cell 4, site 147 (In2Si)", "r²SCAN": 2.41, "HSE06": 2.51, "DD-PBE0": 3.15, "HISS": 3.65, "HSE06, relaxed": 2.57}, {"member": "cell 4, site 97 (In4)", "r²SCAN": 1.63, "HSE06": 1.72, "DD-PBE0": 2.35, "HISS": 2.85, "HSE06, relaxed": 1.76}, {"member": "cell 5, site 119 (In3)", "note": "Its own metals are In4.", "r²SCAN": 0.53, "HSE06": 0.65, "DD-PBE0": 1.28, "HISS": 1.65, "HSE06, relaxed": 0.69}, {"member": "cell 5, site 131 (In4)", "r²SCAN": 1.99, "HSE06": 1.88, "DD-PBE0": 2.52, "HISS": 2.7, "HSE06, relaxed": 1.96}, {"member": "cell 5, site 80 (In4)", "r²SCAN": 2.02, "HSE06": 2.02, "DD-PBE0": 2.65, "HISS": 2.98, "HSE06, relaxed": 2.09}, {"member": "cell 5, site 89 (In3)", "note": "Its own metals are In4.", "r²SCAN": 1.57, "HSE06": 1.55, "DD-PBE0": 2.19, "HISS": 2.52, "HSE06, relaxed": 1.63}, {"member": "cell 6, site 100 (In3)", "note": "Its defect led to a lower form of the cell.", "r²SCAN": 2.08, "HSE06": 2.35, "DD-PBE0": 2.98, "HISS": 3.63, "HSE06, relaxed": 2.52}, {"member": "cell 6, site 119 (In4)", "r²SCAN": 2.41, "HSE06": 2.46, "DD-PBE0": 3.1, "HISS": 3.53, "HSE06, relaxed": 2.54}, {"member": "cell 6, site 94 (In4)"}, {"member": "cell 6, site 99 (In3)", "note": "Its defect led to a lower form of the cell.", "r²SCAN": 3.24, "HSE06": 3.27, "DD-PBE0": 3.9, "HISS": 4.27, "HSE06, relaxed": 3.34}]}, {"quantity": "the formation energy at charge 0, in eV", "methods_and_checks": ["Plane-wave PAW DFT, in periodic amorphous cells of 52 to 72 metal atoms that a learned potential quenched and r²SCAN relaxed. r²SCAN found the structures, and the hybrids are single points there. DD-PBE0 has 1/ε∞ of exact exchange, and HISS is a double range-separated hybrid. \"HSE06, relaxed\" is no single point, but has each structure converged again in HSE06. At each charge DFT relaxed starting structures about the site, and for a full shell that stayed there a learned potential proposed more. The lowest form at the site was taken, which needn't be the lowest in the cell. Where hops were searched, it then settled, step by step, into any lower minimum that it reaches with its electrons kept, either over less than 0.2 eV or, if that minimum is no hop away, by a way no higher than its lowest hop. Values are for the settled form unless they say otherwise. A vacancy lies at that O site of the perfect film which is left over when all O are matched to those by the least movement, so it can move while trapped electrons stay on some of the same metals. An ionised one often settles at another site, and its main level then includes that move. Annealing, which wasn't done, would let an ionised one find lower sites and the glass close up further about it, and so raise its levels. Where no other start held two electrons, some moved metals or an O by 1 to 3 Å to make room for them, and how fast such a form arises is unknown. A formation energy has the Fermi level at the conduction edge, counts O from ½O₂ and H from ½H₂ at rest, and has Kumagai and Oba's correction for a charge's images. A level (q/q′) is the Fermi level at which those charges tie. Levels are counted from the same method's conduction edge in the perfect cell, with its atoms at rest, so a negative one is in the gap and a positive one in the band. A site that has no such form, as one that traps nothing, has no value. A random sample of defects was repeated, across some tens of amorphous oxides of In or Sn with various other cations. From each method's conduction edge, 136 levels lay on average 0.53 eV higher in r²SCAN than in the RPA with G₀W₀'s edge, and 0.38 higher in HSE06 (20 and 14% of G₀W₀'s gap). DD-PBE0's and HISS's differed from the RPA's by 2 and 4% of it (root mean squares), though their gaps are 19 and 23% wider. None of those was a one-electron level, or that of a hydroxyl's own search. Shallow forms may ionise in a larger cell. Nothing that this method gives for defects in this film has been checked against measurements. Against six measured amorphous oxides with Sn or Mg, HSE06's gaps were on average 31% too narrow, and HISS's and DD-PBE0's 12 and 15% off (root mean squares). What follows is of the same method in oxides of In, Ga and Zn alone. We found no measured thermodynamic level or formation energy of this defect in an amorphous film, so those and their trends with composition are unchecked. In crystalline ZnO, each method makes the vacancy deep, with no stable +1 charge, as is observed. Its filled level's depth there was 32% (1.0 eV) less than its absorption peak's energy in HSE06, which misses our bar of 0.8 eV, and 9 to 11% less in DD-PBE0 and HISS. With no bar set, 53 neutral vacancies' filled levels in amorphous InGaZnO₄ were compared with the mean optical depths of states in two sorts of transistor, which were put down to vacancies only by comparison with DFT. On average HSE06's were 17 and 31% too shallow, DD-PBE0's 36 and 13% too deep, and HISS's within 15%. HSE06's gap of amorphous InGaZnO₄ is 21% under measured ones, and DD-PBE0's and HISS's are 8 to 9% over."], "members": [{"member": "cell 1, site 102 (In4)", "note": "Its defect led to a lower form of the cell. Its trapped form is shallow in r²SCAN.", "r²SCAN": 3.23, "HSE06": 3.07, "DD-PBE0": 3.14, "HISS": 3.77, "HSE06, relaxed": 3.0}, {"member": "cell 1, site 115 (In4)", "note": "Its defect led to a lower form of the cell.", "r²SCAN": 3.8, "HSE06": 3.62, "DD-PBE0": 3.65, "HISS": 4.19, "HSE06, relaxed": 3.61}, {"member": "cell 1, site 150 (In4)", "note": "Its trapped form is shallow in r²SCAN.", "r²SCAN": 3.25, "HSE06": 3.14, "DD-PBE0": 3.23, "HISS": 3.89, "HSE06, relaxed": 3.08}, {"member": "cell 1, site 74 (In4)", "note": "Its defect led to a lower form of the cell.", "r²SCAN": 3.21, "HSE06": 2.99, "DD-PBE0": 3.01, "HISS": 3.44, "HSE06, relaxed": 2.99}, {"member": "cell 2, site 110 (In2Si)", "r²SCAN": 4.83, "HSE06": 4.65, "DD-PBE0": 4.67, "HISS": 5.14, "HSE06, relaxed": 4.65}, {"member": "cell 2, site 145 (In4)", "r²SCAN": 3.85, "HSE06": 3.48, "DD-PBE0": 3.51, "HISS": 3.83, "HSE06, relaxed": 3.48}, {"member": "cell 2, site 62 (In4)", "r²SCAN": 3.91, "HSE06": 3.53, "DD-PBE0": 3.56, "HISS": 3.96, "HSE06, relaxed": 3.51}, {"member": "cell 3, site 77 (In3)", "r²SCAN": 3.06, "HSE06": 2.81, "DD-PBE0": 2.83, "HISS": 3.29, "HSE06, relaxed": 2.77}, {"member": "cell 3, site 81 (In4)", "r²SCAN": 3.92, "HSE06": 3.71, "DD-PBE0": 3.74, "HISS": 4.28, "HSE06, relaxed": 3.7}, {"member": "cell 3, site 89 (In2Si)", "note": "Its defect led to a lower form of the cell.", "r²SCAN": 4.71, "HSE06": 4.58, "DD-PBE0": 4.6, "HISS": 5.13, "HSE06, relaxed": 4.57}, {"member": "cell 4, site 119 (In4)", "note": "Its trapped form is shallow in r²SCAN.", "r²SCAN": 3.49, "HSE06": 3.32, "DD-PBE0": 3.37, "HISS": 3.9, "HSE06, relaxed": 3.3}, {"member": "cell 4, site 147 (In2Si)", "r²SCAN": 4.99, "HSE06": 4.78, "DD-PBE0": 4.8, "HISS": 5.3, "HSE06, relaxed": 4.77}, {"member": "cell 5, site 119 (In3)", "note": "Its trapped form is shallow in r²SCAN.", "r²SCAN": 2.92, "HSE06": 2.84, "DD-PBE0": 2.88, "HISS": 3.42, "HSE06, relaxed": 2.8}, {"member": "cell 5, site 131 (In4)", "note": "Its trapped form is shallow in r²SCAN.", "r²SCAN": 2.62, "HSE06": 2.61, "DD-PBE0": 2.63, "HISS": 3.19, "HSE06, relaxed": 2.6}, {"member": "cell 5, site 80 (In4)", "note": "Its trapped form is shallow in r²SCAN.", "r²SCAN": 3.62, "HSE06": 3.38, "DD-PBE0": 3.41, "HISS": 3.82, "HSE06, relaxed": 3.36}, {"member": "cell 5, site 89 (In3)", "r²SCAN": 3.13, "HSE06": 2.85, "DD-PBE0": 2.87, "HISS": 3.2, "HSE06, relaxed": 2.85}, {"member": "cell 6, site 100 (In3)", "note": "Its defect led to a lower form of the cell.", "r²SCAN": 3.29, "HSE06": 3.07, "DD-PBE0": 3.09, "HISS": 3.55, "HSE06, relaxed": 3.1}, {"member": "cell 6, site 94 (In4)", "note": "Its trapped form is shallow in r²SCAN.", "r²SCAN": 3.08, "HSE06": 2.97, "DD-PBE0": 3.01, "HISS": 3.64, "HSE06, relaxed": 2.97}, {"member": "cell 6, site 99 (In3)", "note": "Its defect led to a lower form of the cell.", "r²SCAN": 2.96, "HSE06": 2.71, "DD-PBE0": 2.72, "HISS": 3.07, "HSE06, relaxed": 2.72}], "agreement": {"margin": 0.05, "all methods": {"on_each_member's_sign": {"agree": 19, "disagree": 0}, "on_each_pair's_order": {"agree": 141, "disagree": 12, "too_close_to_tell": 18}}, "HSE06 against r²SCAN": {"on_each_member's_sign": {"agree": 19, "disagree": 0}, "on_each_pair's_order": {"agree": 155, "disagree": 1, "too_close_to_tell": 15}, "mean_difference": -0.198, "mean_absolute_difference_as_percent_of_the_mean_size": 5.5, "mean_absolute_difference_in_changes_between_members_as_percent_of_their_mean_size": 13.9}, "DD-PBE0 against r²SCAN": {"on_each_member's_sign": {"agree": 19, "disagree": 0}, "on_each_pair's_order": {"agree": 154, "disagree": 1, "too_close_to_tell": 16}, "mean_difference": -0.166, "mean_absolute_difference_as_percent_of_the_mean_size": 4.7, "mean_absolute_difference_in_changes_between_members_as_percent_of_their_mean_size": 15.4}, "HISS against r²SCAN": {"on_each_member's_sign": {"agree": 19, "disagree": 0}, "on_each_pair's_order": {"agree": 144, "disagree": 12, "too_close_to_tell": 15}, "mean_difference": 0.323, "mean_absolute_difference_as_percent_of_the_mean_size": 9.1, "mean_absolute_difference_in_changes_between_members_as_percent_of_their_mean_size": 30.1}, "HSE06, relaxed against r²SCAN": {"on_each_member's_sign": {"agree": 19, "disagree": 0}, "on_each_pair's_order": {"agree": 155, "disagree": 1, "too_close_to_tell": 15}, "mean_difference": -0.213, "mean_absolute_difference_as_percent_of_the_mean_size": 6.0, "mean_absolute_difference_in_changes_between_members_as_percent_of_their_mean_size": 13.2}}}, {"quantity": "the barrier of the lowest hop found at charge +2 (the vacancy moves), in eV"}, {"quantity": "the barrier of the lowest hop found at charge 0 (the vacancy moves), in eV"}]}